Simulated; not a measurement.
{"formula": "BaTeSe", "space_group": "Cc", "property": "refractive index and optical absorption", "method": {"name": "r²SCAN+rVV10 by independent particles, moved to HSE06's gap, without excitons, local fields, phonons or spin–orbit coupling", "program": "dft", "known_error": "In our tests on 54 crystals with direct gaps over 1.2 eV, it missed the refractive index measured below the gap by 3% on average, while Abbe numbers were about a quarter too high, and absorption near the edge was often only half the measured."}, "notes": ["Local fields, which are strong in a molecule or a molecular ion, would lower the index most along its bonds, and can halve the birefringence. If p, d or f levels of Te form a band edge, spin–orbit coupling mixes them, which can brighten a weak or forbidden transition, though not one that parity forbids, and can shrink the spread between polarisations.", "The onsets share the error of HSE06's gap. In our tests on 150 semiconductors to which it gave 1 to 4 eV, HSE06 missed the measured gap by 0.3 eV on average, and was up to about 1 eV too narrow in ionic ones.", "Coordinates of k are in the reciprocal axes of the conventional cell.", "The remaining notes are on the crystal's structure and ground state.", "Without spin–orbit coupling, a narrow gap in r²SCAN+rVV10 of a compound of Sb, Te, Hg or Tl can be too wide as well as too narrow."], "caution": "Some of these results are doubtful; see the notes after them.", "values": {"refractive_index_at_long_wavelengths": 2.85, "electronic_permittivity": 8.45, "refractive_index_at_589_nm": 2.71, "refractive_index_at_589_nm_by_polarisation": {"along b": 3.57, "at 22° from a": 2.16, "at 39° from c": 2.37}, "birefringence_at_long_wavelengths": 1.404, "birefringence_at_589_nm": 1.411, "abbe_number": null, "onset_of_direct_absorption_at_1_per_μm_eV": 1.32, "onset_above_band_gap_eV": 0.06, "onset_of_direct_absorption_at_10_per_μm_eV": 1.66, "direct_absorption_at_589_nm_per_μm": 32, "efficiency_of_an_ideal_solar_cell_0.5_μm_thick_by_direct_absorption_percent": 31.2}, "structure": {"cell": {"a": 5.11, "b": 10.216, "c": 8.852, "beta": 106.94}, "sites": [["Ba", "4a", 0, 0.1399, 0], ["Te", "4a", 0.1367, 0.3947, 0.778], ["Se", "4a", 0.3476, 0.1114, 0.7196]], "relaxed_in": "r²SCAN+rVV10", "starting_structure": "a calculated one from the Alexandria database"}, "ground_state": {"method": "r²SCAN+rVV10", "program": "dft", "energy_above_hull_meV_per_atom": 100, "magnetic_order": "none"}, "notes_on_the_results": {"notes": ["Every transition is moved up by 0.46 eV, which makes the least direct gap 1.28 eV, as in HSE06. The band gap in HSE06 is 1.26 eV, and without phonons nothing is absorbed between the two.", "The transition across r²SCAN+rVV10's least direct gap, at the zone-boundary point k = (0, 1, 0), is weak: its Kane energy 2|p|²/m is 0.77 eV, as a mean over polarisations. The first transition at that point whose mean Kane energy is 1 eV or more lies 0.33 eV higher.", "Some polarisation reaches 1 per μm at 1.31 eV, and at 1.52 eV all of them do, a spread of 0.21 eV. The first polarisation lies along b and the last at 28° from c, 90° apart.", "Up to 8 eV, the mean ε₂, smoothed by 0.1 eV, has peaks of 12 at 2.0 eV, 8.7 at 3.8 eV and 6.5 at 6.5 eV.", "Light of 589 nm lies above the direct gap, so the index there is the real part of a complex one, which we haven't tested and which can change fast with the wavelength. The mean index doesn't rise from 656 nm to 486, where it is 4.04 and 2.03, so it has no Abbe number.", "The mean indices, the absorption, its onsets and the efficiency are from n and k averaged over the three principal polarisations, whose permittivities are the eigenvalues of the complex tensor. The electronic permittivity is the mean of those eigenvalues in the static limit, and so needn't be the mean index squared. At 589 nm the three polarisations have indices of 2.27, 2.30 and 3.57, and coefficients 4πk/λ of 23, 2.1 and 71 per μm. The principal polarisations aren't all linear here, so their indices differ from those of linear ones, which give the birefringence. The onsets that are given for single polarisations are for linear ones, which needn't be these. Where the polarisations differ much, a real film or powder can be far from their mean, depending on its grains' size and orientation.", "Sunlight (AM1.5G) offers 37.1 mA/cm² above the band gap of 1.26 eV, of which a film 500 nm thick on a mirror, with no reflection at its front, absorbs 35.2. With only the radiative loss of a perfect absorber with that gap, a film's efficiency would be 31.2%.", "Spin–orbit coupling, which is left out, narrows the least direct gap by 0.05 eV, and may move the onsets by as much."]}, "run_times": {"this_property": ["HSE06 single point with band energies (6 atoms, 75 k-points, bands at 9 k-points): 31 s on 16 vCPUs (AMD EPYC).", "r²SCAN+rVV10 single point with independent-particle optics (6 atoms, 180 k-points, 90 bands, k·p interpolation between the k-points): 97 s on 4 vCPUs (Intel Xeon).", "r²SCAN+rVV10 single point with independent-particle optics (6 atoms, 180 k-points, 1 k-point for the optics, 21 empty bands): 56 s on 4 vCPUs (Intel Xeon).", "Together these used 18 vCPU-minutes."]}}